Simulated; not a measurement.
{"formula": "TlAg2PbF8", "space_group": "P2/m", "property": "magnetic ordering temperature, exchange couplings and magnons", "method": {"name": "r²SCAN linear response, with a classical Monte Carlo", "program": "The DFT code and UppASD 6.0.2"}, "notes": ["These values belong to the calculated collinear order, which may well not be the real one, and another order would have others.", "The spins are turned slightly, with all the electrons free to relax, and the energy is mapped on E = −Σ J e·e over pairs of unit vectors, so a positive J favours parallel spins.", "The Curie–Weiss temperature is much rougher than an ordering temperature, and can have the wrong sign where couplings compete.", "A coupling's neighbours are the number of such pairs that an atom of its first site has, on average.", "The values leave out spin–orbit coupling.", "The remaining notes are on the crystal's structure and ground state.", "Without a U, r²SCAN can turn an insulating oxide or halide with moments into a metal.", "r²SCAN can give a metal moments that are too large, or that the real one lacks, and can choose the wrong order."], "caution": "Some of these results are doubtful; see the notes after them.", "structure": {"cell": {"a": 5.558, "b": 4.101, "c": 7.741, "beta": 93.87}, "sites": [["Tl", "1a", 0, 0, 0], ["Ag", "2n", 0.4966, 0.5, 0.2453], ["Pb", "1c", 0, 0, 0.5], ["F", "2m", 0.2404, 0, 0.2391], ["F", "2m", 0.244, 0, 0.79], ["F", "2n", 0.2327, 0.5, 0.0166], ["F", "2n", 0.2644, 0.5, 0.5186]], "relaxed_in": "r²SCAN", "starting_structure": "a calculated one from the Alexandria database"}, "values": {"curie_temperature_K": 34, "mean_field_temperature_K": 102, "curie_weiss_temperature_K": 102, "model_keeps_the_order": true, "magnon_bandwidth_meV": 209, "spin_wave_stiffness_meV_Å2": 142, "exchange_stiffness_pJ_per_m": 0.32, "mean_spins_with_what_they_induce_μB": {"Ag": 0.5}, "chief_couplings": [{"pair": "Ag–Ag", "distance_Å": 3.8, "neighbours": 1, "J_meV": 4.9}, {"pair": "Ag–Ag", "distance_Å": 3.94, "neighbours": 1, "J_meV": 19.4}, {"pair": "Ag–Ag", "distance_Å": 4.1, "neighbours": 2, "J_meV": 0.45}, {"pair": "Ag–Ag", "distance_Å": 5.59, "neighbours": 2, "J_meV": 0.28}, {"pair": "Ag–Ag", "distance_Å": 6.49, "neighbours": 1, "J_meV": 0.46}]}, "ground_state": {"method": "r²SCAN", "program": "dft", "energy_above_hull_meV_per_atom": 33, "magnetic_order": "ferromagnetic", "kind_of_order_is_decided_in_this_method": false}, "notes_on_the_results": {"notes": ["An oxide or a halide without a gap is often a false metal, whose couplings can be far from the real crystal's.", "In this calculation it is a metal. Divalent silver is like divalent copper, for which KCuF₃ came out over four times too warm, and it has hardly been tested here.", "All of one atom's couplings add up to: Ag +26.4 meV. The model fades them out between 12 and 24 Å, and each sum is of the faded ones, though the chief couplings are given whole.", "In the model this order is stable against every small turn, so no spiral, canting or other order lies lower.", "Moments this small change their size as they turn, which the model leaves out, so the temperatures may be wrong by a factor of two or more.", "The magnons are from linear spin-wave theory without anisotropy. Their stiffness is the geometric mean of three principal values that run from 73 to 460 meV Å². The higher magnons would be broadened by the electrons' spin flips. The model holds these small moments at a fixed size, so its magnons may be far off.", "The response is on a k-mesh of 490 points, with a smearing of 0.1 eV.", "A metal's distant couplings converge slowly. In our test on 142 metals of up to 16 atoms, by the force theorem, a k-mesh 1.5 times as fine, with the couplings faded out by 36 Å, changed the mean-field temperature by a median 1%. It changed those stiffnesses and magnon speeds that we would give as values by a median 3%, and one in ten by over 14%, and it reversed the order's stability against small turns in 9 of the metals.", "The remaining notes are on the crystal's structure and ground state.", "The magnetic order is undecided, since the lowest states are too close to rank with confidence.", "The ground state's Fermi level lies about 0.2 eV below a gap of about 1.2 eV, with 1 hole between them for every 12 atoms."]}, "run_times": {"this_property": ["r²SCAN single point (12 atoms, 90 k-points, spin-polarised, light settings): 26 s on 4 vCPUs (Intel Xeon).", "r²SCAN single point with exchange couplings (12 atoms, 490 k-points, spin-polarised): 7.2 min on 8 vCPUs (Intel Xeon).", "UppASD, classical Heisenberg Monte Carlo temperature scan with the model's ground state and spin waves (2 spins and 668 couplings per cell, supercells of some thousands of spins): 2.0 min on 2 vCPUs (AMD EPYC).", "Together these used 63 vCPU-minutes."]}}